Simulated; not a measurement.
{"formula": "Cu2HgSiTe2Se2", "space_group": "C2", "property": "point defect", "of": {"defect": "P on Si's site"}, "method": {"name": "r²SCAN+rVV10 supercell at one k-point, searched from several starting structures in PBEsol, corrected for its size, and set against HSE06's band edges", "program": "VASP 6.6.1, with our DFT code for the band edges and the permittivity, and pydefect 0.10.1 for the correction"}, "notes": ["Charges from +1 to −1 were calculated, in a supercell of 48 atoms whose images lie 11.0 Å apart. There, at one mean-value k-point, away from Γ, VASP relaxed eleven defect structures with PBEsol, and then, with r²SCAN+rVV10, the best at each charge that the defect held. A relaxation stops, often at its first step in the second functional, once it is predicted to gain under 4 meV more in the first or 8 meV in the second, and that gain is counted. One that runs out of steps may have up to 50 meV left. The size correction (after Kumagai and Oba) uses a static permittivity of 12.4 to 15.8 by axis, from our DFT code's perturbation theory with r²SCAN. That functional gives this crystal a direct gap of only 0.25 eV, so the permittivity is a rough one, from a coarse k-mesh that avoids the points of high symmetry.", "Only the nearest neighbours are listed, so longer bonds may be left out.", "The remaining notes are on the crystal's structure and ground state.", "r²SCAN+rVV10 puts Cu's and Ag's filled d levels too high, so such a compound's gap is typically 0.6 to 1.1 eV too narrow, and can close."], "caution": "Some of these results are doubtful; see the notes after them.", "values": {"host_band_gap_eV": 0.84, "stable_charges": [1, 0], "transition_levels": [{"charges": "+1/0", "above_valence_band_eV": 0.71, "below_conduction_band_eV": 0.12}], "formation_energy_with_fermi_level_at_valence_band_top_eV": {"+1": 0.96, "0": 1.68, "-1": 2.53}, "formation_energy_with_fermi_level_in_mid_gap_eV": 1.38, "growth_for_these_energies": {"favours_the_defect": "most", "chemical_potentials_from_elements_at_0_K_eV": {"P": -0.32, "Si": -0.32}, "in_equilibrium_with": ["the phases into which the crystal would decompose, in its place", "solid Cu₄Si from our own calculations", "solid SiSe₂ (structure by analogy)", "solid Cu₅Si₂Se₇ (structure by analogy)", "solid CuSi₂P₃ from Alexandria"]}, "unpaired_electrons": {"+1": 0, "0": 1}}, "structure": {"cell": {"a": 12.661, "b": 5.932, "c": 5.909, "beta": 116.7}, "sites": [["Cu", "4c", 0.2499, 0, 0.2774], ["Hg", "2a", 0, 0.507, 0], ["Si", "2b", 0, 0.0332, 0.5], ["Te", "4c", 0.1391, 0.7859, 0.8607], ["Se", "4c", 0.1297, 0.2366, 0.4011]], "relaxed_in": "r²SCAN+rVV10", "starting_structure": "a calculated one from the Open Quantum Materials Database"}, "ground_state": {"method": "r²SCAN+rVV10", "program": "our DFT code", "energy_above_hull_meV_per_atom": 31, "magnetic_order": "none"}, "notes_on_the_results": {"notes": ["Aligned by the mean electrostatic potential, HSE06's valence-band top lies 0.46 eV below r²SCAN+rVV10's, and its conduction-band bottom 0.15 eV above r²SCAN+rVV10's, whose gap is 0.23 eV with the supercell's settings. These values leave out spin–orbit coupling, which narrows the ground state's gap by 0.06 eV. Unless it is said below, a deep level stays put while those edges move, so its depth changes by that edge's shift.", "No negative state was found to be stable in the gap (though the crossing (0/−1) lies only 0.02 eV inside the conduction band).", "At a charge of +1, it has 2 Se at 2.31 Å and 2 Te at 2.55 Å, where Si had 2 Se at 2.31 Å and 2 Te at 2.53 Å. At a charge of 0, with one unpaired electron and 50% of the atoms' spin on two Se and one P, it has 2 Se at 2.43 Å and 2 Te at 2.59 Å, where Si had 2 Se at 2.31 Å and 2 Te at 2.53 Å.", "These energies put the crystal 31 meV per atom above its competing phases of other formulas, so it is taken as level with them, which narrows the chemical potentials' range or fixes them."], "on_the_method": {"known_error": "Twenty donors' levels were 0.15 eV from measured ones on average, but the seven deeper than 0.1 eV were 0.4 off and the worst 1.4; formation energies were 0.5 eV off for Schottky and Frenkel pairs, nearly all in halides, and a like calculation of neutral oxygen vacancies was 0.8 eV off."}}, "run_times": {"this_property": ["Our DFT code, r²SCAN single point, 2 runs (8 atoms): 9 s (48 k-points) and 23 s (200 k-points) on 4 vCPUs (AMD EPYC).", "Our DFT code, r²SCAN single point with band energies (8 atoms, 135 k-points, bands at 172 k-points): 20 s on 16 vCPUs (AMD EPYC).", "Our DFT code, r²SCAN single point with band energies (8 atoms, 135 k-points, bands at 5 k-points): 14 s on 4 vCPUs (AMD EPYC).", "Our DFT code, HSE06 single point with band energies, 2 runs (8 atoms, 75 k-points): 95 s (bands at 1 k-point) and 2.4 min (bands at 5 k-points) on 16 vCPUs (AMD EPYC).", "Our DFT code, HSE06 single point (8 atoms, 75 k-points): 59 s on 16 vCPUs (AMD EPYC).", "Our DFT code, r²SCAN single point with band energies (8 atoms, 5×5×5 k-mesh, bands at 4 k-points): 13 s on 4 vCPUs (AMD EPYC 9R45).", "Our DFT code, r²SCAN DFPT permittivity and Born charges with their ground state (8 atoms, 50 k-points): 7.2 min on 4 vCPUs (AMD EPYC 9R45).", "Our DFT code, r²SCAN DFPT Γ-point phonons with their ground state (8 atoms, 50 k-points): 57 min on 4 vCPUs (Intel Xeon 6975P-C).", "pydefect, finite-size charge corrections, 10 runs: 2 to 3 s each on 4 vCPUs (AMD EPYC), summing to 21 s.", "Its runs, timed or not, include those on the perfect crystal, and any on an element, but not those behind its hull of competing phases."]}}